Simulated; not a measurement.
{"formula": "ZrOTe", "space_group": "P4/nmm", "property": "point defect", "of": {"defect": "Al on Zr's site"}, "method": {"name": "DD-RSH-CAM supercell at one k-point, with the atoms held where r²SCAN+rVV10 left them after a search in PBEsol, and corrected for its size", "program": "VASP 6.6.1, with our DFT code for the band gap and the permittivities, and pydefect 0.10.1 for the correction", "known_error": "Four deep acceptors' levels were 0.4 to 1.2 eV deeper than measured."}, "notes": ["Charges from +1 to −1 were calculated, in a supercell of 48 atoms whose images lie 10.3 Å apart. There, at one mean-value k-point, away from Γ, VASP relaxed eight defect structures with PBEsol, and then, with r²SCAN+rVV10, the best at each charge that the defect held. A relaxation stops, often at its first step in the second functional, once it is predicted to gain under 4 meV more in the first or 8 meV in the second, and that gain is counted. One that runs out of steps may have up to 50 meV left. The size correction (after Kumagai and Oba) uses a static permittivity of 11 to 24 by axis.", "This Al has no valence electron left to give once the defect's charge is −1, so at +1 the further holes are on the host's atoms. Only the nearest neighbours are listed, so longer bonds may be left out.", "The remaining notes are on the crystal's structure and ground state.", "With spin–orbit coupling a gap in r²SCAN+rVV10 is usually too narrow, so it needn't be nearer the real one than the gap without."], "caution": "The crystal's structure or ground state is in some doubt; see the notes after the results.", "values": {"host_band_gap_eV": 1.3, "stable_charges": [1, -1], "transition_levels": [{"charges": "+1/-1", "above_valence_band_eV": 0.39, "below_conduction_band_eV": 0.91}]}, "structure": {"origin_choice": 2, "cell": {"a": 3.646, "c": 8.987}, "sites": [["Zr", "2c", 0.25, 0.25, 0.1334], ["O", "2a", 0.75, 0.25, 0], ["Te", "2c", 0.25, 0.25, 0.6818]], "relaxed_in": "r²SCAN+rVV10", "starting_structure": "a calculated one from the Alexandria database"}, "ground_state": {"method": "r²SCAN+rVV10", "program": "our DFT code", "energy_above_hull_meV_per_atom": 21, "magnetic_order": "none"}, "notes_on_the_results": {"notes": ["VASP then ran DD-RSH-CAM on two of the defect's structures and on the perfect cell, with the atoms held. Those are the states that were stable in r²SCAN or might become so, and the hybrid hasn't tested any other charge. The valence-band top is the perfect cell's highest level, moved by r²SCAN's step from its k-point to the true top, and the gap of 1.3 eV is DD-RSH-CAM's by our DFT code. These values leave out spin–orbit coupling, which narrows the ground state's gap by 0.23 eV. DD-RSH-CAM's share of exact exchange falls from 100% at short range to 9% at long range, which is the inverse of the crystal's electronic permittivity, and is half way between at 0.4 Å. Where a band edge is made of d levels whose shell isn't full, DD-RSH-CAM's gap can be far too wide: by 1 to 3 eV in the monoxides from MnO to NiO (Liu et al., 2020, J. Phys.: Condens. Matter 32, 015502). In our tests it is 0.7 eV too wide in TiO₂, whose shell is empty, and in LiCoO₂, whose cobalt has no moment, it is 6.5 eV where HSE06 gives 4.2.", "As the Fermi level rises through the gap, the defect's charge goes from +1 to −1. (+1/−1) lies 0.39 eV above the valence-band top and 0.91 eV below the conduction-band bottom. It takes more than one electron at once (negative U), and there the charge 0 lies 0.37 eV higher by a hydrogen-like estimate.", "Counting from the valence-band top, the study from r²SCAN+rVV10's energies, in HSE06's gap of 1.3 eV, has (+1/−1) at 0.29 eV. That puts (+1/−1) 1.00 eV below HSE06's conduction-band bottom.", "At a charge of −1, it has 4 O at 1.90 Å, where Zr had 4 O at 2.18 Å and 4 Te at 3.07 Å (of which 4 Te are now 3.35 to 3.46 Å away), and lies 0.5 Å off the site. At a charge of +1, it has 4 O at 1.88 to 1.91 Å and 1 Te at 2.92 Å, where Zr had 4 O at 2.18 Å and 4 Te at 3.07 Å (of which 3 Te are now 3.45 to 4.04 Å away), and lies 0.5 Å off the site, and one Te atom has moved 0.9 Å away from the defect's site.", "The remaining notes are on the crystal's structure and ground state.", "At its size, the gap in r²SCAN+rVV10 is typically 20 to 40% too narrow, by our tests, and can be under half the real one."]}, "run_times": {"this_property": ["Our DFT code, r²SCAN DFPT permittivity and Born charges with their ground state (6 atoms, 196 k-points, 1,176-point k-mesh for the density and further k-points of its own for the field's response): 55 s on 4 vCPUs (AMD EPYC 9R45).", "Our DFT code, RPA@r²SCAN dielectric matrix at one q-point with its ground state (6 atoms, 9 k-points, 1,072 empty bands, 150 eV screening cutoff): 18 s on 16 vCPUs (Intel Xeon).", "Our DFT code, DD-RSH-CAM single point (6 atoms, 128 k-points): 22 s on 16 vCPUs (Intel Xeon).", "Our DFT code, DD-RSH-CAM's screened stand-in single point with band energies (6 atoms, 128 k-points, bands at 2 k-points): 42 s on 16 vCPUs (Intel Xeon).", "Our DFT code, r²SCAN single point, 2 runs (6 atoms): 6 s (100 k-points) and 6 s (294 k-points) on 4 vCPUs (AMD EPYC).", "Our DFT code, r²SCAN single point with band energies, 2 runs (6 atoms, 196 k-points): 7 s (bands at 17 k-points) and 11 s (bands at 123 k-points) on 4 vCPUs (AMD EPYC).", "Our DFT code, HSE06 single point with band energies (6 atoms, 128 k-points, bands at 2 k-points): 37 s on 16 vCPUs (Intel Xeon).", "Our DFT code, r²SCAN single point with band energies (6 atoms, 144 k-points, bands at 4 k-points): 7 s on 4 vCPUs (Intel Xeon).", "Our DFT code, r²SCAN DFPT Γ-point phonons, permittivity and Born charges with their ground state (6 atoms, 196 k-points, 1,176-point k-mesh for the density and further k-points of its own for the field's response): 56 s on 16 vCPUs (Intel Xeon).", "pydefect, finite-size charge corrections, 9 runs: 2 to 3 s each on 4 vCPUs, summing to 19 s.", "Its runs, timed or not, include those on the perfect crystal, and the semilocal search for the defect's structures."]}}